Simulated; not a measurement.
{"property": "capture of carriers at a defect's level", "host": "monoclinic HfO₂", "formula": "HfO2", "space_group": "P2_1/c", "defect": "In on a site of Hf next to an interstitial Cu", "symbol": "In_Hf–Cu_i", "level": "(+1/0)", "series": ["Capture at the levels of In_Hf–Cu_i in monoclinic HfO₂", "Capture at the (+1/0) level of In_Hf in monoclinic HfO₂, alone and with a neighbouring defect", "Capture at the (+1/0) level of Cu_i in monoclinic HfO₂, alone and with a neighbouring defect"], "method": "Every value is calculated by DFT, and not measured, in our plane-wave PAW DFT code. Each is under its method's name: the screened hybrid HSE06; DD-r²SCAN, which is r²SCAN with a share of 1/ε∞ = 0.22 of unscreened exact exchange; the middle-range hybrid HISS; or plain r²SCAN, whose gap is too narrow. The cell has 144 sites, on r²SCAN's lattice, with one mean-value k-point and smooth cutoffs centred on 510 eV (HSE06 and HISS) and 540 eV (DD-r²SCAN and r²SCAN). Each charge's start came from a search of many sites, shapes and spins in r²SCAN and HSE06, on an earlier build. HSE06 relaxed those starts. To find two states that a downhill path joins, one charge's structure is then given the other charge and relaxed. Each method relaxed both states at those spins, and followed each along the line through the minima, with closed shells kept unpolarised. Lower electronic states were searched for at both minima's structures, and not at the other points. The points take a looser SCF tolerance than the default, which moved a test's energy by under 0.2 meV. Where the carrier leaves its orbital on the defect, the difference of the two curves is extended as a straight line. Levels have Kumagai and Oba's correction (Phys. Rev. B 89, 195205), and count from that method's own band edges. The ions beyond the cell are added, as a second vibration that a point charge displaces, to the relaxation energies, Huang–Rhys factors, light, barriers and cross-sections. Cross-sections follow Alkauskas, Yan and Van de Walle (Phys. Rev. B 90, 075202), on each method's anharmonic curves. All take HSE06's electron–phonon coupling with the bands within 26 meV of the edge, uncorrected for the cell's charge, and a point charge's Sommerfeld factor at HSE06's harmonic mean mass. That analysis is by our own code. There is no spin–orbit coupling, dispersion term, vibrational entropy or narrowing of the gap by vibrations.", "lab_check": {"result": "This kind missed most of the marks that were set before it was compared with measurements. Only its levels passed. The figures are HSE06's, mostly for Si, Ge and GaN, and no gate oxide or silicon nitride was checked.", "levels": "Passed in HSE06 and DD-r²SCAN, and missed in the other two. 55 of 57 were found, and missed by 0.13 eV on average (10% of the gap), and by up to 0.67. DD-r²SCAN's missed by 0.13, HISS's by 0.18 and r²SCAN's by 0.28. Differences within a host missed by 0.14 eV, which is 90% of their mean size, though those over 0.2 eV had the right sign in 93% of pairs. The only three in oxides (Ga₂O₃ and ZnO) were all about 0.4 eV too shallow (34 to 71% of their depth). HSE06's gaps of GaN and AlN are 8% too narrow, and the other hybrids' 5 to 16% too wide. Oxides' gaps may be further off.", "relaxation_energies": "Missed. 20 were too large by 0.17 eV on average (53% of the measured mean), as an offset and not a factor, and the other hybrids' were larger still. In GaN about 0.07 eV of that comes from how the measured ones are defined. Changes within a host were good to 28%, and those over 0.1 eV had the right sign in 96% of pairs. Ten phonon energies were 37% too low, largely as they leave out the ions beyond the cell.", "light": "Missed. All 16 energies were too low, by 0.45 eV on average (17%; DD-r²SCAN's missed by 12% and HISS's by 11%) and by up to 1.3 in ZnO, though changes over 0.2 eV within a host all had the right sign. Ten widths in GaN were within 11% on average, but their order was unreliable.", "cross_sections": "Missed badly. 30 of 44 got a value. The 16 that release under three times their relaxation energy were off by a median factor of 10, and by up to 10⁵. The other 14 were off by a median factor of about 6,000, and by up to 10¹⁰ or more, nearly all too low, as were all 7 at attractive centres.", "barriers": "Missed. The cross-sections' own had a value for only 11, which missed by 0.02 eV on average, or as much as their size. Of the 16 classical barriers on the curves, 8 were under 0.1 eV, and the rest were 0.12 to 2.3 eV. So a high barrier or a small cross-section here doesn't show that the real capture is slow."}, "known_error": "A random sample, of 69 levels of 25 defects, was repeated in HSE06 in a cell about twice as large, at one k-point. In gaps over 2 eV the levels moved by 0.3% of the gap on average, the relaxation energies by 1.5% of their mean and the barriers by 5% of theirs. In narrower gaps those were 1.3%, 7% and 27%, the last mostly in a few cases. Cross-sections typically moved under twofold, but at worst by over 10⁵ (in Ge). By the later, fuller set of those repeats, about one in nine distances between the minima, and one in seven Huang–Rhys factors, moved by 10% or more. Searching 26 crossings in all coordinates changed their barriers by about 20% of their mean, and lowered 5 by over 0.1 eV. In a small cell, VASP's HSE06 repeated 172 sums of the two relaxation energies to 0.3% of their mean in the wider gaps, and to 0.5% in the narrower. In one more it ended in another electronic state, and was 55% higher. A barrier that rests on an extended curve is rough. Searching 61 defects again, with three times the random moves, found a lower state at 7 of their 183 stable charges (4%).", "definitions": "Q is the mass-weighted distance along the straight line from the higher charge's minimum (x = 0) to the lower's (x = 1). A charge's relaxation energy is its energy at the other's structure above its own minimum. Its phonon energy is from the cell's curvature along Q about that minimum, and its Huang–Rhys factor counts the phonons in its relaxation. A barrier on the curves is the least classical energy at which the two states meet, with the carrier at its band's edge. Tunnelling or a crossing off the line can make a real activation energy far lower, and a repulsive centre's field adds to it. Marcus's is (released − λ)²/4λ, for the mean relaxation energy λ, where the two are within twofold. A capture is inverted if it releases more than the final charge's relaxation energy. Light's energies are vertical ones, between the level and that band's edge. They're given where they lie in the gap and both charges keep the carrier on the defect, and don't show that it glows. A width is at half height, for a Gaussian. It takes one vibration along the line for all those in the cell, and so is narrower than they would give wherever soft and stiff ones both take part. A cross-section is for direct capture by many phonons alone, into one final structure, and is the coefficient over √(3kT/m), with the density-of-states mass. It leaves out capture through excited or hydrogen-like states, other vibrations, Auger capture and light, so a real one can be far larger. The carrier is taken to be in its band, though many oxides trap holes by themselves. A host's atom between the sites, with an empty site beside it, has sometimes just swung aside by about 1 Å, with its bonds whole. A small v is a vacancy.", "notes_with_values_in_HSE06_unless_they_name_another_method": ["In this host HSE06 traps a hole with no defect, about 0.11 eV from its band's edge. So a defect binds one only by as much as its level is deeper than that.", "Some of these results are doubtful; see the notes after them."], "band_gap_eV": {"HSE06": 5.72, "DD-r²SCAN": 6.58, "HISS": 6.58, "r²SCAN": 4.59}, "level_above_valence_band_eV": {"HSE06": 2.83, "DD-r²SCAN": 3.44, "HISS": 3.39, "r²SCAN": 2.09}, "distance_between_the_minima_u½Å": {"HSE06": 6.17, "DD-r²SCAN": 6.06, "HISS": 6.05, "r²SCAN": 6.37}, "longest_move_of_an_atom_Å": {"HSE06": 0.65, "DD-r²SCAN": 0.64, "HISS": 0.63, "r²SCAN": 0.68}, "part_of_each_relaxation_energy_from_ions_beyond_the_cell_eV": 0.28, "states": [{"charge": 1, "net_spin_μB": 1, "structure_in_HSE06": "One In lies 0.30 Å from a 7-fold site of Hf, with 7 O at 2.11 to 2.38 Å and 1 Cu at 2.51 Å. One Cu lies between the sites, with 4 O at 1.90 to 1.93 Å, 1 In at 2.51 Å and 1 Hf at 2.58 Å. Those two atoms are 2.51 Å apart.", "relaxation_energy_eV": {"HSE06": 1.79, "DD-r²SCAN": 1.85, "HISS": 1.91, "r²SCAN": 1.64}, "phonon_energy_meV": {"HSE06": 22, "DD-r²SCAN": 23, "HISS": 23, "r²SCAN": 22}, "Huang_Rhys_factor": {"HSE06": 71.0, "DD-r²SCAN": 72.0, "HISS": 73.0, "r²SCAN": 66.0}}, {"charge": 0, "net_spin_μB": 0, "structure_in_HSE06": "One In lies on a 7-fold site of Hf, with 7 O at 2.12 to 2.48 Å and 1 Cu at 2.45 Å. One Cu lies between the sites, with 5 O at 1.99 to 2.31 Å, 1 In at 2.45 Å and 2 Hf at 2.66 to 2.80 Å. Those two atoms are 2.45 Å apart.", "relaxation_energy_eV": {"HSE06": 1.4, "DD-r²SCAN": 1.43, "HISS": 1.51, "r²SCAN": 1.25}, "phonon_energy_meV": {"HSE06": 18, "DD-r²SCAN": 18, "HISS": 18, "r²SCAN": 17}, "Huang_Rhys_factor": {"HSE06": 66.0, "DD-r²SCAN": 67.0, "HISS": 70.0, "r²SCAN": 59.0}}], "electron_capture": {"reaction": "In_Hf–Cu_i(+1) + e⁻ → In_Hf–Cu_i(0)", "centre": "attractive", "energy_released_eV": {"HSE06": 2.89, "DD-r²SCAN": 3.14, "HISS": 3.19, "r²SCAN": 2.5}, "Marcus's_barrier_eV": {"HSE06": 0.26, "DD-r²SCAN": 0.34, "HISS": 0.32, "r²SCAN": 0.19}, "emitted_light_eV": {"HSE06": 1.49, "DD-r²SCAN": 1.71, "HISS": 1.68, "r²SCAN": 1.25}, "its_width_at_0_K_eV": {"HSE06": 0.44, "DD-r²SCAN": 0.45, "HISS": 0.46, "r²SCAN": 0.42}, "absorbed_light_that_frees_the_carrier_eV": {"HSE06": 4.69, "DD-r²SCAN": 4.99, "HISS": 5.1, "r²SCAN": 4.14}, "doubts_on_the_cross_section": "With the coupling at In_Hf–Cu_i(+1) instead, HSE06 gives 1.1e-22 cm². An attractive centre often captures much faster through its hydrogen-like states.", "direct_multiphonon_cross_section_at_300_K_cm²": {"HSE06": 5.4e-21, "DD-r²SCAN": 9.4e-23, "HISS": 3.5e-22, "r²SCAN": 1.4e-19}, "its_range_among_the_hybrids_in_decades": 1.8, "in_HSE06": {"coupling_eV_per_u½Å": 0.0075, "coupling_taken_at": "In_Hf–Cu_i(0)", "Sommerfeld_factor_at_300_K": 10.0, "coefficient_at_300_K_cm³_per_s": 5e-14, "cross_section_cm²": {"150 K": 1.7e-21, "450 K": 2.5e-20}, "its_activation_energy_near_300_K_eV": 0.08}}, "hole_capture": {"reaction": "In_Hf–Cu_i(0) + h⁺ → In_Hf–Cu_i(+1)", "centre": "neutral", "energy_released_eV": {"HSE06": 2.83, "DD-r²SCAN": 3.44, "HISS": 3.39, "r²SCAN": 2.09}, "barrier_rests_on_an_extended_curve_in": "HSE06 and r²SCAN", "barrier_on_the_curves_eV": {"HSE06": "0.2 to 0.4, by where the extension begins", "DD-r²SCAN": "not found, as the level stops moving", "HISS": "not found, as the level stops moving", "r²SCAN": 0.06}, "Marcus's_barrier_eV": {"HSE06": 0.24, "DD-r²SCAN": 0.49, "HISS": 0.41, "r²SCAN": 0.07}, "emitted_light_eV": {"HSE06": 1.03, "DD-r²SCAN": 1.59, "HISS": 1.47, "r²SCAN": 0.44}, "its_width_at_0_K_eV": {"HSE06": 0.47, "DD-r²SCAN": 0.48, "HISS": 0.49}, "absorbed_light_that_frees_the_carrier_eV": {"HSE06": 4.23, "DD-r²SCAN": 4.87, "HISS": 4.9, "r²SCAN": 3.34}, "direct_multiphonon_cross_section_at_300_K_cm²": {"r²SCAN": 7e-16}, "in_HSE06": {"coupling_eV_per_u½Å": 0.0046, "coupling_taken_at": "In_Hf–Cu_i(+1)", "Sommerfeld_factor_at_300_K": 1.0}}, "agreement_between_methods": {"the_level_lies": {"in the gap's lower half": "HSE06 and r²SCAN", "in the gap's upper half": "DD-r²SCAN and HISS"}, "the_electron's_capture_is": {"inverted": "HSE06, DD-r²SCAN, HISS and r²SCAN"}, "the_hole's_capture_is": {"inverted": "HSE06, DD-r²SCAN, HISS and r²SCAN"}, "range_of_λ_among_the_hybrids_as_percent_of_its_mean": 7}, "atoms_in_HSE06": {"orbital_that_takes_the_carrier": "By Löwdin's projections at x = 0.5 and one k-point, which can make like atoms differ, it has 61% on Cu1 (mostly d), 9% on O4 (mostly p), 8% on O1 (mostly p), 8% on O3 (mostly p) and 7% on O2 (mostly p), and 1% on the half of the atoms that is furthest from the defect.", "bonds_and_near_distances_that_change_most_Å_from_+1_to_0": ["O8–Cu1 2.595 → 2.062", "Hf2–Cu1 3.258 → 2.804", "O2–Cu1 1.909 → 2.308", "O1–Cu1 1.901 → 2.285", "O9–In1 2.377 → 2.476", "O8–In1 2.216 → 2.307"], "columns": "atom | place at x = 0, in Å from the defect's middle | move to x = 1, in Å | moments at x = 0 and 1, in μB | Bader charges likewise", "nearest_atoms": ["Cu1 | 0.91 -0.10 -0.85 | -0.49 -0.26 -0.34 | 0.65 0.00 | 1.11 0.65", "In1 | -0.91 0.10 0.85 | 0.14 0.03 0.03 | 0.00 0.00 | 2.01 1.99", "O1 | 0.49 1.58 -0.09 | -0.02 0.05 0.00 | 0.08 0.00 | -1.30 -1.33", "O2 | 1.07 -0.93 0.86 | 0.01 -0.05 0.07 | 0.08 0.00 | -1.31 -1.34", "O3 | 1.46 -1.74 -1.68 | 0.09 -0.17 -0.10 | 0.08 0.00 | -1.33 -1.35", "O4 | 0.95 0.72 -2.59 | 0.03 0.09 -0.11 | 0.08 0.00 | -1.33 -1.35", "O5 | -2.40 1.30 1.74 | 0.05 -0.01 -0.01 | 0.00 0.00 | -1.39 -1.39", "O6 | -1.87 -1.48 1.92 | 0.03 0.02 -0.02 | 0.00 0.00 | -1.38 -1.38", "O7 | 0.04 0.79 2.64 | 0.04 0.02 0.06 | 0.00 0.00 | -1.35 -1.35", "O8 | -1.36 -1.35 -0.76 | 0.02 0.00 -0.03 | 0.00 0.00 | -1.39 -1.37", "O9 | -1.88 1.22 -1.01 | -0.03 0.02 -0.02 | 0.00 0.00 | -1.39 -1.39", "Hf1 | 2.86 -0.32 -2.53 | -0.09 0.01 0.07 | 0.00 0.00 | 2.73 2.73", "O10 | 3.30 1.14 -1.01 | 0.01 0.02 0.01 | 0.00 0.00 | -1.41 -1.41", "Hf2 | -0.29 -2.92 -1.96 | 0.03 -0.04 -0.03 | 0.00 0.00 | 2.77 2.74"]}, "curves_in_HSE06": {"columns": "x | Q in u½Å | the cell's energy in eV above its own minimum, of In_Hf–Cu_i(+1) | of In_Hf–Cu_i(0). Brackets mark a point that the curve leaves out, as one charge's electrons are changing their state there or before it, and a dash one that wasn't obtained.", "points": ["-1.01 | -6.23 | 2.550 | 4.546", "-0.73 | -4.53 | 1.387 | 3.397", "-0.49 | -3.02 | 0.610 | 2.483", "-0.26 | -1.59 | 0.164 | 1.760", "0.00 | 0.00 | 0.000 | 1.119", "0.17 | 1.03 | 0.060 | 0.788", "0.33 | 2.06 | 0.225 | 0.516", "0.50 | 3.08 | 0.472 | 0.300", "0.67 | 4.11 | 0.780 | 0.140", "0.83 | 5.14 | 1.131 | 0.037", "1.00 | 6.17 | 1.507 | 0.000", "1.33 | 8.20 | (2.262) | 0.180", "1.58 | 9.78 | (2.943) | 0.647", "1.82 | 11.24 | – | 1.444", "2.05 | 12.64 | – | 2.643"]}, "host_crystal": {"primitive_cell_Å": ["5.1136 0.0000 -0.0068", "0.0000 5.1816 0.0000", "-0.8647 0.0000 5.2237"], "supercell_matrix": [[-1, 2, -1], [1, 2, 1], [2, -1, -1]], "nearest_image_Å": 12.4, "means_over_directions_in_r²SCAN": {"optical_permittivity": 4.55, "static_permittivity": 17.6, "mean_longitudinal_optical_phonon_meV": 83}, "masses_of_one_band_and_valley_in_HSE06": {"electron": {"density_of_states": 1.6, "harmonic_mean": 1.3}, "hole": {"density_of_states": 3.1, "harmonic_mean": 2.7}}}, "notes_on_the_results": {"notes_with_values_in_HSE06_unless_they_name_another_method": ["In HSE06 the range of the hole's barrier includes an extension from a point at which two orbitals seem to mix, which tends to be too high.", "In HSE06, DD-r²SCAN, HISS and r²SCAN an atom moves by over 0.6 Å, so one straight vibration describes the change only roughly.", "In DD-r²SCAN and HISS the level stops moving along the line before it reaches the valence band. An excited state, which an extended curve may follow, or other motions could still take it there, so this doesn't show that holes are captured slowly."]}, "run_times": ["HSE06 relaxation and search for lower electronic states in our DFT code, 3 runs (145 atoms): 31 to 46 s each on one H100.", "HSE06 in our DFT code: both charges' relaxations, the points of both curves, and the searches for lower electronic states (145 atoms): 284 s on one H100.", "HSE06 relaxation of the perfect supercell, and band edges in the primitive cell, in our DFT code (144 atoms): 19 s on one H200.", "HSE06 electron–phonon couplings with the band edges in our DFT code (145 atoms): 173 s on one H100.", "DD-r²SCAN in our DFT code: both charges' relaxations, the points of both curves, and the searches for lower electronic states (145 atoms): 349 s on one H100.", "DD-r²SCAN relaxation of the perfect supercell, and band edges in the primitive cell, in our DFT code (144 atoms): 17 s on one H200.", "HISS in our DFT code: both charges' relaxations, the points of both curves, and the searches for lower electronic states (145 atoms): 411 s on one H100.", "HISS relaxation of the perfect supercell, and band edges in the primitive cell, in our DFT code (144 atoms): 49 s on one H200.", "r²SCAN in our DFT code: both charges' relaxations, the points of both curves, and the searches for lower electronic states (145 atoms): 1,126 s on 32 vCPUs (Intel Xeon 6975P-C).", "r²SCAN relaxation of the perfect supercell, and band edges in the primitive cell, in our DFT code (144 atoms): 20 s on 32 vCPUs (AMD EPYC)."]}